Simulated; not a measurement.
{"material": "CoSn₂ on diamond(110)", "family": "contacts to diamond", "design": {"semiconductor": "diamond", "face": "(110)", "contact": "CoSn2", "termination": null}, "name": "CoSn₂ on diamond(110)", "semiconductor": "diamond", "semiconductor_face": "(110)", "contact": "CoSn2", "contact_structure": "relaxed from COD 1524261", "contact_space_group": "I4/mcm", "spin": "none, so any magnetic order is left out", "terminating_element": null, "segregated_element": null, "method": "Periodic cells of alternating semiconductor and contact, each with two interfaces and its own orientation of the contact, which takes the strain. The learned potential PET-MAD chose each cell's endings and arrangement. Our DFT code then relaxed all but the semiconductor's middle in r²SCAN (PAW, 480 eV). A barrier joins r²SCAN's Fermi level to the bulk's HSE06 band edges through the electrostatic potential in that middle, with spin–orbit coupling in the valence edge. It and the interface energy are means of the cell's two interfaces. The interface energy is against the bulk semiconductor and the strained contact, whose strain energy is the learned potential's, at the chemical potentials given, which are in the middle of any range that is left free, and against the pure element for any added atoms. That with no reservoir has each cell at the potentials that favour it least, of those that the two crystals allow. A relaxation has settled once its forces are under 0.12 eV/Å and the next step promises under 0.03 eV, or once they are under 0.35 eV/Å and two steps have gained under 0.03 eV.", "check_against_measurements": {"summary": "This method failed its comparison with measurements on such contacts. Against published hole barriers of 38 contacts on bare or terminated diamond, it was 0.62 eV off (root mean square), and 0.31 eV too high on average. The difference between two contacts or terminations was 0.66 eV off, which ties with the 0.67 eV of predicting none. Compounds and interface energies are unchecked. That comparison came before terminated faces were made to keep their order, and a rerun of most of those cases was no better. The calculated gap is 5.30 eV, against a measured 5.47 (as quoted by Baumann and Nemanich, Journal of Applied Physics 83, 2072, 1998). So these values are this method's, and aren't known to be a real contact's.", "properties": {}}, "notes": ["every interface is clean and at 0 K; the search lets the outer 3 to 4 Å of each crystal mix, which for a reactive metal can take up most or all of the contact, as that may be only 11 Å thick", "the search is short and can miss the lowest arrangement, and the barriers have no image lowering or band bending", "the k-mesh is shifted to leave out the zone's centre, so states at a band's very edge aren't sampled; a negative barrier means that the Fermi level lies in the band, and its size is rough", "VASP supplied the band edges' small steps from the k-mesh to the true extrema, and the spin–orbit shift"], "electron_barrier_eV": 4.18, "hole_barrier_eV": 1.12, "hse06_band_gap_eV": 5.3, "interface_energy_J_per_m2": 3.86, "interface_energy_with_no_reservoir_J_per_m2": 3.86, "values_are": "means over the cells", "cells_without_a_result": 0, "barrier_standard_error_eV": 0.1, "barrier_standard_error_is": "from the 0.14 eV by which such a contact's cells usually scatter", "chemical_potentials_against_the_elements_eV": {"C": 0.0, "Co": 0.03, "Sn": 0.03}, "cells": [{"contact_face": "(101)", "contact_strains_percent": [4.8, -2.2], "area_angstrom2": 53.8, "formula": "C144Co13Sn28", "electron_barrier_eV": 4.2, "hole_barrier_eV": 1.1, "interface_energy_J_per_m2": 3.81, "k_mesh": [4, 4, 1], "largest_force_eV_per_angstrom": 0.212, "relaxation_settled": true, "thickest_mixed_layer_angstrom": 0.0, "contact_atoms": 41, "contact_atoms_over_3.6_angstrom_from_the_semiconductors": 30, "structure_from_the_learned_potential": {"lattice_angstrom": [[5.035, 3.561, 0.0], [-5.035, 7.121, 0.0], [-3.233, 0.568, 29.703]], "species": ["Sn", "Sn", "Co", "Co", "Sn", "Sn", "Sn", "Sn", "Co", "Sn", "Sn", "Co", "C", "C", "C", "C", "C", "C", "C", "C", "C", "C", "C", "C", "C", "C", "C", "C", "C", "C", "C", "C", "C", "C", "C", "C", "C", "C", "C", "C", "C", "C", "C", "C", "C", "C", "C", "C", "C", "C", "C", "C", "C", "C", "C", "C", "C", "C", "C", "C", "C", "C", "C", "C", "C", "C", "C", "C", "C", "C", "C", "C", "C", "C", "C", "C", "C", "C", "C", "C", "C", "C", "C", "C", "C", "C", "C", "C", "C", "C", "C", "C", "C", "C", "C", "C", "C", "C", "C", "C", "C", "C", "C", "C", "C", "C", "C", "C", "C", "C", "C", "C", "C", "C", "C", "C", "C", "C", "C", "C", "C", "C", "C", "C", "C", "C", "C", "C", "C", "C", "C", "C", "C", "C", "C", "C", "C", "C", "C", "C", "C", "C", "C", "C", "C", "C", "C", "C", "C", "C", "C", "C", "C", "C", "C", "C", "Co", "Sn", "Sn", "Sn", "Sn", "Sn", "Co", "Sn", "Co", "Sn", "Sn", "Sn", "Sn", "Co", "Co", "Sn", "Sn", "Sn", "Sn", "Co", "Co", "Sn", "Sn", "Sn", "Sn", "Co", "Co", "Sn", "Sn"], "cartesian_positions_angstrom": [[-0.824, 4.117, -11.265], [-0.949, 9.506, -11.005], [1.518, 7.848, -10.782], [1.349, 2.642, -10.776], [2.181, 5.308, -10.71], [-2.857, 6.984, -10.548], [-0.366, 1.07, -8.978], [-0.317, 7.224, -8.9], [0.704, 9.493, -8.786], [-2.256, 4.195, -8.565], [1.332, 3.696, -8.47], [-2.69, 7.88, -8.183], [2.545, 6.209, -6.96], [-0.008, 6.18, -6.959], [1.274, 5.368, -6.93], [-1.218, 1.831, -6.943], [-0.019, 9.708, -6.927], [-1.296, 5.398, -6.901], [-3.777, 5.445, -6.901], [-1.302, 8.903, -6.883], [2.5, 2.601, -6.874], [-2.535, 6.317, -6.863], [0.052, 2.628, -6.862], [1.288, 1.753, -6.792], [1.276, 7.997, -5.718], [0.01, 7.12, -5.703], [-2.512, 3.55, -5.684], [3.785, 4.455, -5.707], [5.02, 3.56, -5.684], [-1.268, 4.451, -5.673], [1.266, 4.469, -5.668], [0.015, 3.579, -5.664], [2.523, 3.583, -5.667], [-1.26, 7.998, -5.646], [-3.78, 7.988, -5.612], [-2.518, 7.136, -5.6], [2.525, 6.231, -4.413], [0.009, 6.235, -4.417], [3.782, 5.345, -4.416], [0.0, 9.778, -4.411], [-3.772, 5.335, -4.422], [1.266, 5.351, -4.406], [-1.252, 5.348, -4.403], [2.52, 2.675, -4.405], [-1.256, 8.908, -4.398], [0.0, 2.673, -4.396], [-2.514, 6.219, -4.388], [1.255, 1.784, -4.384], [-2.518, 7.121, -3.147], [1.259, 8.011, -3.147], [2.518, 3.561, -3.147], [-3.777, 8.011, -3.147], [0.0, 3.561, -3.147], [3.777, 4.451, -3.147], [0.0, 7.121, -3.147], [-1.259, 4.451, -3.147], [0.0, 0.0, -3.147], [-1.259, 8.011, -3.147], [-2.518, 3.561, -3.147], [1.259, 4.451, -3.147], [-1.259, 8.902, -1.888], [-2.518, 6.231, -1.888], [3.777, 5.341, -1.888], [2.518, 2.67, -1.888], [1.259, 5.341, -1.888], [0.0, 2.67, -1.888], [-3.777, 5.341, -1.888], [0.0, 6.231, -1.888], [1.259, 1.78, -1.888], [0.0, 9.792, -1.888], [-1.259, 5.341, -1.888], [2.518, 6.231, -1.888], [0.0, 0.0, -0.629], [-1.259, 8.011, -0.629], [0.0, 3.561, -0.629], [3.777, 4.451, -0.629], [-2.518, 3.561, -0.629], [1.259, 4.451, -0.629], [-2.518, 7.121, -0.629], [1.259, 8.011, -0.629], [2.518, 3.561, -0.629], [1.259, 0.89, -0.629], [0.0, 7.121, -0.629], [-1.259, 4.451, -0.629], [1.259, 1.78, 0.629], [0.0, 9.792, 0.629], [1.259, 5.341, 0.629], [0.0, 2.67, 0.629], [-1.259, 5.341, 0.629], [2.518, 6.231, 0.629], [-1.259, 8.902, 0.629], [-2.518, 6.231, 0.629], [-1.259, 1.78, 0.629], [2.518, 2.67, 0.629], [-3.777, 5.341, 0.629], [0.0, 6.231, 0.629], [2.518, 3.561, 1.888], [1.259, 0.89, 1.888], [-2.518, 3.561, 1.888], [1.259, 4.451, 1.888], [0.0, 7.121, 1.888], [-1.259, 4.451, 1.888], [0.0, 0.0, 1.888], [-1.259, 8.011, 1.888], [0.0, 3.561, 1.888], [3.777, 4.451, 1.888], [-2.518, 7.121, 1.888], [1.259, 8.011, 1.888], [-1.259, 1.78, 3.147], [2.518, 2.67, 3.147], [-1.259, 5.341, 3.147], [2.518, 6.231, 3.147], [-3.777, 5.341, 3.147], [0.0, 6.231, 3.147], [1.259, 1.78, 3.147], [0.0, 9.792, 3.147], [1.259, 5.341, 3.147], [0.0, 2.67, 3.147], [-1.259, 8.902, 3.147], [-2.518, 6.231, 3.147], [2.508, 7.112, 4.397], [3.772, 4.45, 4.406], [1.258, 8.017, 4.408], [0.001, 3.562, 4.41], [-1.264, 4.45, 4.413], [2.515, 3.55, 4.414], [-2.513, 7.122, 4.414], [5.026, 3.558, 4.408], [0.003, 7.118, 4.412], [-1.256, 8.014, 4.418], [1.256, 4.445, 4.411], [-3.778, 8.009, 4.423], [-1.258, 1.801, 5.64], [2.512, 6.195, 5.634], [-2.511, 6.233, 5.666], [-3.762, 5.356, 5.68], [-1.26, 5.36, 5.672], [-1.254, 8.893, 5.686], [-0.002, 2.662, 5.675], [1.248, 5.319, 5.687], [-0.01, 9.794, 5.69], [2.529, 2.671, 5.697], [0.009, 6.226, 5.693], [1.264, 1.786, 5.724], [-2.494, 3.538, 6.819], [-1.281, 4.39, 6.883], [1.302, 7.988, 6.894], [3.769, 4.539, 6.901], [4.996, 3.613, 6.915], [-2.508, 7.116, 6.912], [2.532, 3.637, 6.928], [-0.053, 3.565, 6.923], [-1.25, 7.957, 6.945], [0.045, 7.162, 6.946], [-3.774, 7.932, 6.964], [1.233, 4.383, 6.966], [-1.277, 2.604, 8.37], [-1.403, 9.551, 8.45], [-2.448, 5.505, 8.497], [1.129, 5.947, 8.608], [0.873, 1.455, 9.09], [0.073, 3.994, 10.4], [-2.554, 4.151, 10.672], [0.355, 9.274, 10.672], [2.673, 2.317, 10.82], [3.191, 4.948, 10.854], [-1.792, 6.834, 11.196], [0.786, 1.331, 12.42], [0.89, 6.565, 12.418], [1.447, 3.938, 12.688], [-3.439, 5.656, 12.897], [-1.233, 9.556, 13.2], [-1.211, 4.163, 13.138], [3.112, 5.184, 14.451], [-1.927, 6.986, 14.475], [0.486, 5.362, 14.84], [-4.681, 7.312, 14.798], [1.074, 2.739, 15.171], [1.089, 8.044, 15.148], [-1.321, 9.672, 16.484], [-1.309, 4.295, 16.454], [-0.636, 1.63, 16.931], [-0.668, 7.041, 16.742], [-3.385, 7.295, 17.204], [1.682, 5.413, 17.209]]}, "structure_relaxed_in_r2scan": {"lattice_angstrom": [[5.035, 3.561, 0.0], [-5.035, 7.121, 0.0], [-3.238, 0.815, 29.81]], "species": ["Sn", "Sn", "Co", "Co", "Sn", "Sn", "Sn", "Sn", "Co", "Sn", "Sn", "Co", "C", "C", "C", "C", "C", "C", "C", "C", "C", "C", "C", "C", "C", "C", "C", "C", "C", "C", "C", "C", "C", "C", "C", "C", "C", "C", "C", "C", "C", "C", "C", "C", "C", "C", "C", "C", "C", "C", "C", "C", "C", "C", "C", "C", "C", "C", "C", "C", "C", "C", "C", "C", "C", "C", "C", "C", "C", "C", "C", "C", "C", "C", "C", "C", "C", "C", "C", "C", "C", "C", "C", "C", "C", "C", "C", "C", "C", "C", "C", "C", "C", "C", "C", "C", "C", "C", "C", "C", "C", "C", "C", "C", "C", "C", "C", "C", "C", "C", "C", "C", "C", "C", "C", "C", "C", "C", "C", "C", "C", "C", "C", "C", "C", "C", "C", "C", "C", "C", "C", "C", "C", "C", "C", "C", "C", "C", "C", "C", "C", "C", "C", "C", "C", "C", "C", "C", "C", "C", "C", "C", "C", "C", "C", "C", "Co", "Sn", "Sn", "Sn", "Sn", "Sn", "Co", "Sn", "Co", "Sn", "Sn", "Sn", "Sn", "Co", "Co", "Sn", "Sn", "Sn", "Sn", "Co", "Co", "Sn", "Sn", "Sn", "Sn", "Co", "Co", "Sn", "Sn"], "cartesian_positions_angstrom": [[-0.818, 4.096, -11.327], [-1.032, 9.503, -10.963], [1.609, 7.764, -10.742], [1.369, 2.697, -10.824], [2.261, 5.262, -10.723], [-2.893, 6.865, -10.556], [-0.421, 1.043, -8.914], [-0.314, 7.15, -8.952], [0.605, 9.466, -8.778], [-2.302, 4.183, -8.516], [1.276, 3.692, -8.47], [-2.723, 7.884, -8.228], [2.539, 6.191, -6.946], [-0.009, 6.174, -6.971], [1.268, 5.362, -6.928], [-1.219, 1.821, -6.918], [-0.026, 9.709, -6.898], [-1.312, 5.407, -6.919], [-3.779, 5.436, -6.89], [-1.303, 8.918, -6.863], [2.506, 2.606, -6.854], [-2.549, 6.324, -6.864], [0.05, 2.622, -6.863], [1.3, 1.75, -6.795], [1.265, 7.986, -5.71], [0.002, 7.114, -5.708], [-2.515, 3.55, -5.682], [3.783, 4.449, -5.69], [5.026, 3.567, -5.688], [-1.273, 4.457, -5.684], [1.266, 4.461, -5.674], [0.012, 3.581, -5.668], [2.523, 3.591, -5.664], [-1.263, 7.988, -5.658], [-3.78, 7.983, -5.615], [-2.52, 7.134, -5.611], [2.518, 6.229, -4.411], [0.0, 6.231, -4.421], [3.777, 5.346, -4.413], [-0.002, 9.783, -4.414], [-3.778, 5.332, -4.418], [1.258, 5.349, -4.407], [-1.261, 5.34, -4.405], [2.521, 2.672, -4.405], [-1.253, 8.904, -4.403], [-0.002, 2.674, -4.4], [-2.519, 6.222, -4.391], [1.254, 1.783, -4.389], [-2.518, 7.121, -3.147], [1.259, 8.011, -3.147], [2.518, 3.561, -3.147], [-3.777, 8.011, -3.147], [0.0, 3.561, -3.147], [3.777, 4.451, -3.147], [0.0, 7.121, -3.147], [-1.259, 4.451, -3.147], [0.0, 0.0, -3.147], [-1.259, 8.011, -3.147], [-2.518, 3.561, -3.147], [1.259, 4.451, -3.147], [-1.259, 8.902, -1.888], [-2.518, 6.231, -1.888], [3.777, 5.341, -1.888], [2.518, 2.67, -1.888], [1.259, 5.341, -1.888], [0.0, 2.67, -1.888], [-3.777, 5.341, -1.888], [0.0, 6.231, -1.888], [1.259, 1.78, -1.888], [0.0, 9.792, -1.888], [-1.259, 5.341, -1.888], [2.518, 6.231, -1.888], [0.0, 0.0, -0.629], [-1.259, 8.011, -0.629], [0.0, 3.561, -0.629], [3.777, 4.451, -0.629], [-2.518, 3.561, -0.629], [1.259, 4.451, -0.629], [-2.518, 7.121, -0.629], [1.259, 8.011, -0.629], [2.518, 3.561, -0.629], [1.259, 0.89, -0.629], [0.0, 7.121, -0.629], [-1.259, 4.451, -0.629], [1.259, 1.78, 0.629], [0.0, 9.792, 0.629], [1.259, 5.341, 0.629], [0.0, 2.67, 0.629], [-1.259, 5.341, 0.629], [2.518, 6.231, 0.629], [-1.259, 8.902, 0.629], [-2.518, 6.231, 0.629], [-1.259, 1.78, 0.629], [2.518, 2.67, 0.629], [-3.777, 5.341, 0.629], [0.0, 6.231, 0.629], [2.518, 3.561, 1.888], [1.259, 0.89, 1.888], [-2.518, 3.561, 1.888], [1.259, 4.451, 1.888], [0.0, 7.121, 1.888], [-1.259, 4.451, 1.888], [0.0, 0.0, 1.888], [-1.259, 8.011, 1.888], [0.0, 3.561, 1.888], [3.777, 4.451, 1.888], [-2.518, 7.121, 1.888], [1.259, 8.011, 1.888], [-1.259, 1.78, 3.147], [2.518, 2.67, 3.147], [-1.259, 5.341, 3.147], [2.518, 6.231, 3.147], [-3.777, 5.341, 3.147], [0.0, 6.231, 3.147], [1.259, 1.78, 3.147], [0.0, 9.792, 3.147], [1.259, 5.341, 3.147], [0.0, 2.67, 3.147], [-1.259, 8.902, 3.147], [-2.518, 6.231, 3.147], [2.512, 7.125, 4.397], [3.777, 4.442, 4.393], [1.262, 8.023, 4.405], [0.002, 3.563, 4.403], [-1.258, 4.451, 4.416], [2.517, 3.552, 4.408], [-2.51, 7.13, 4.405], [5.033, 3.558, 4.411], [0.008, 7.129, 4.409], [-1.253, 8.01, 4.411], [1.254, 4.443, 4.403], [-3.774, 8.006, 4.416], [-1.258, 1.802, 5.635], [2.513, 6.195, 5.63], [-2.509, 6.246, 5.673], [-3.762, 5.363, 5.667], [-1.248, 5.387, 5.686], [-1.259, 8.892, 5.678], [-0.0, 2.651, 5.67], [1.249, 5.327, 5.655], [-0.008, 9.781, 5.68], [2.514, 2.663, 5.684], [0.014, 6.244, 5.692], [1.255, 1.775, 5.7], [-2.488, 3.555, 6.801], [-1.266, 4.36, 6.853], [1.311, 8.006, 6.879], [3.756, 4.477, 6.818], [4.983, 3.617, 6.91], [-2.515, 7.139, 6.93], [2.527, 3.635, 6.911], [-0.035, 3.584, 6.869], [-1.244, 7.965, 6.958], [0.054, 7.177, 6.949], [-3.797, 7.956, 6.951], [1.233, 4.404, 6.918], [-1.357, 2.985, 8.461], [-1.385, 9.589, 8.43], [-2.661, 5.563, 8.52], [1.104, 5.895, 8.53], [0.832, 1.693, 9.004], [0.007, 4.208, 10.462], [-2.5, 4.551, 10.849], [0.317, 9.444, 10.774], [2.721, 2.465, 10.807], [3.182, 5.089, 10.823], [-1.803, 7.051, 11.284], [0.762, 1.564, 12.402], [0.941, 6.798, 12.454], [1.428, 4.174, 12.667], [-3.5, 5.904, 13.027], [-1.266, 9.772, 13.265], [-1.211, 4.438, 13.239], [3.102, 5.42, 14.521], [-2.0, 7.245, 14.557], [0.51, 5.559, 14.95], [-4.712, 7.593, 14.811], [1.062, 2.963, 15.233], [1.074, 8.196, 15.213], [-1.303, 9.907, 16.53], [-1.318, 4.523, 16.536], [-0.598, 1.798, 17.043], [-0.742, 7.303, 16.804], [-3.369, 7.57, 17.324], [1.719, 5.61, 17.311]]}}, {"contact_face": "(101)", "contact_strains_percent": [6.3, -3.6], "area_angstrom2": 53.8, "formula": "C156Co15Sn31", "electron_barrier_eV": 4.16, "hole_barrier_eV": 1.14, "interface_energy_J_per_m2": 3.92, "rough_electron_barriers_at_the_semiconductors_upper_and_lower_faces_from_the_field_in_its_middle_eV": [4.0, 4.31], "k_mesh": [6, 4, 1], "largest_force_eV_per_angstrom": 0.339, "relaxation_settled": true, "thickest_mixed_layer_angstrom": 0.0, "contact_atoms": 46, "contact_atoms_over_3.6_angstrom_from_the_semiconductors": 36, "structure_from_the_learned_potential": {"lattice_angstrom": [[-5.035, 0.0, 0.0], [-2.518, -10.682, 0.0], [-1.878, 1.061, 33.024]], "species": ["Sn", "Sn", "Co", "Co", "Sn", "Sn", "Sn", "Sn", "Sn", "Sn", "Co", "Co", "C", "C", "C", "C", "C", "C", "C", "C", "C", "C", "C", "C", "C", "C", "C", "C", "C", "C", "C", "C", "C", "C", "C", "C", "C", "C", "C", "C", "C", "C", "C", "C", "C", "C", "C", "C", "C", "C", "C", "C", "C", "C", "C", "C", "C", "C", "C", "C", "C", "C", "C", "C", "C", "C", "C", "C", "C", "C", "C", "C", "C", "C", "C", "C", "C", "C", "C", "C", "C", "C", "C", "C", "C", "C", "C", "C", "C", "C", "C", "C", "C", "C", "C", "C", "C", "C", "C", "C", "C", "C", "C", "C", "C", "C", "C", "C", "C", "C", "C", "C", "C", "C", "C", "C", "C", "C", "C", "C", "C", "C", "C", "C", "C", "C", "C", "C", "C", "C", "C", "C", "C", "C", "C", "C", "C", "C", "C", "C", "C", "C", "C", "C", "C", "C", "C", "C", "C", "C", "C", "C", "C", "C", "C", "C", "C", "C", "C", "C", "C", "C", "C", "C", "C", "C", "C", "C", "Co", "Sn", "Sn", "Sn", "Sn", "Sn", "Co", "Co", "Sn", "Sn", "Sn", "Sn", "Co", "Co", "Sn", "Sn", "Sn", "Sn", "Co", "Co", "Sn", "Sn", "Sn", "Sn", "Co", "Co", "Sn", "Sn", "Sn", "Sn", "Co", "Co", "Sn", "Sn"], "cartesian_positions_angstrom": [[-5.475, -3.633, -12.598], [-3.988, -9.254, -12.154], [-1.654, -1.301, -12.18], [-5.259, -6.993, -12.028], [-4.081, -0.416, -11.937], [-2.722, -6.266, -11.784], [-3.17, -3.001, -10.621], [-6.312, -8.614, -10.104], [-5.273, -5.053, -9.985], [-1.171, -1.077, -9.719], [-3.742, -7.926, -9.606], [-2.723, -5.265, -9.498], [-6.279, -9.837, -8.232], [-4.985, -10.598, -8.22], [-3.767, -2.782, -8.213], [-2.539, -10.59, -8.199], [-3.77, -9.675, -8.176], [-1.255, -2.755, -8.175], [-2.524, -3.632, -8.168], [-6.324, -6.283, -8.168], [-5.036, -3.555, -8.168], [-5.003, -7.09, -8.163], [-2.553, -7.12, -8.136], [-3.752, -6.247, -8.096], [-3.764, -1.76, -7.016], [-2.502, -0.882, -6.98], [-5.035, -0.891, -6.978], [-6.279, -8.896, -6.96], [-1.258, -1.775, -6.958], [-5.033, -8.004, -6.924], [-5.039, -4.47, -6.931], [-6.291, -5.358, -6.912], [-3.774, -8.864, -6.906], [-2.508, -8.025, -6.908], [-2.51, -4.476, -6.891], [-3.773, -5.33, -6.886], [-3.773, -2.667, -5.69], [-5.029, -10.69, -5.685], [-6.284, -9.798, -5.691], [-5.028, -0.003, -5.689], [-1.261, -2.661, -5.674], [-3.775, -9.795, -5.67], [-5.036, -3.55, -5.677], [-2.513, -3.552, -5.658], [-5.036, -7.121, -5.654], [-2.507, -7.117, -5.643], [-6.288, -6.242, -5.65], [-3.78, -6.238, -5.64], [-3.774, -1.778, -4.42], [-2.517, -0.891, -4.409], [-1.253, -1.774, -4.409], [-5.028, -0.888, -4.417], [-6.293, -8.906, -4.409], [-2.518, -8.017, -4.399], [-5.034, -8.018, -4.403], [-3.773, -8.908, -4.403], [-5.037, -4.449, -4.408], [-2.519, -4.447, -4.398], [-1.26, -5.336, -4.399], [-3.775, -5.336, -4.395], [0.0, 0.0, -3.147], [-1.259, -2.67, -3.147], [-2.518, -7.121, -3.147], [-3.777, -9.792, -3.147], [-2.518, 0.0, -3.147], [-3.777, -2.67, -3.147], [-5.036, -7.121, -3.147], [-6.294, -9.792, -3.147], [-5.036, -3.561, -3.147], [-6.294, -6.231, -3.147], [-2.518, -3.561, -3.147], [-3.777, -6.231, -3.147], [-6.294, -8.902, -1.888], [-5.036, -0.89, -1.888], [-1.259, -5.341, -1.888], [-2.518, -8.011, -1.888], [-3.777, -8.902, -1.888], [-2.518, -0.89, -1.888], [-3.777, -5.341, -1.888], [-5.036, -8.011, -1.888], [-3.777, -1.78, -1.888], [-5.036, -4.451, -1.888], [-1.259, -1.78, -1.888], [-2.518, -4.451, -1.888], [-5.036, -7.121, -0.629], [-6.294, -9.792, -0.629], [-5.036, -3.561, -0.629], [-6.294, -6.231, -0.629], [-2.518, -7.121, -0.629], [-3.777, -9.792, -0.629], [-2.518, -3.561, -0.629], [-3.777, -6.231, -0.629], [-2.518, 0.0, -0.629], [-3.777, -2.67, -0.629], [0.0, 0.0, -0.629], [-1.259, -2.67, -0.629], [-3.777, -5.341, 0.629], [-5.036, -8.011, 0.629], [-3.777, -1.78, 0.629], [-5.036, -4.451, 0.629], [-6.294, -5.341, 0.629], [-2.518, -8.011, 0.629], [-1.259, -1.78, 0.629], [-2.518, -4.451, 0.629], [-3.777, -8.902, 0.629], [-2.518, -0.89, 0.629], [-6.294, -8.902, 0.629], [-5.036, -0.89, 0.629], [-2.518, -3.561, 1.888], [-3.777, -6.231, 1.888], [-2.518, 0.0, 1.888], [-3.777, -2.67, 1.888], [-5.036, -3.561, 1.888], [-6.294, -6.231, 1.888], [0.0, 0.0, 1.888], [-1.259, -2.67, 1.888], [-2.518, -7.121, 1.888], [-3.777, -9.792, 1.888], [-5.036, -7.121, 1.888], [-6.294, -9.792, 1.888], [-1.259, -1.78, 3.147], [-2.518, -4.451, 3.147], [-3.777, -8.902, 3.147], [-2.518, -0.89, 3.147], [-3.777, -1.78, 3.147], [-5.036, -4.451, 3.147], [-6.294, -8.902, 3.147], [-5.036, -0.89, 3.147], [-1.259, -5.341, 3.147], [-2.518, -8.011, 3.147], [-3.777, -5.341, 3.147], [-5.036, -8.011, 3.147], [-6.286, -9.789, 4.389], [-2.517, -7.122, 4.4], [-5.039, -10.68, 4.39], [-2.527, -3.574, 4.408], [-3.784, -2.673, 4.411], [-2.513, -10.677, 4.397], [-5.033, -7.119, 4.406], [-3.774, -6.239, 4.397], [-6.294, -6.238, 4.407], [-1.267, -2.673, 4.41], [-3.785, -9.798, 4.398], [-5.044, -3.574, 4.414], [-2.531, -8.046, 5.636], [-6.298, -8.869, 5.634], [-2.518, -4.484, 5.652], [-3.777, -1.753, 5.663], [-3.787, -8.904, 5.668], [-5.035, -0.889, 5.675], [-2.526, -0.866, 5.674], [-1.272, -5.36, 5.683], [-5.037, -8.004, 5.678], [-3.766, -5.361, 5.688], [-1.265, -1.723, 5.708], [-5.036, -4.516, 5.717], [-1.24, -2.784, 6.777], [-5.054, -3.455, 6.802], [-6.332, -9.763, 6.835], [-3.782, -2.706, 6.871], [-2.508, -3.541, 6.881], [-7.54, -10.62, 6.897], [-2.518, -7.214, 6.903], [-3.76, -9.818, 6.926], [-5.067, -10.605, 6.933], [-6.33, -6.302, 6.927], [-3.743, -6.297, 6.95], [-5.037, -7.056, 6.946], [-2.517, -8.931, 8.323], [-2.461, -5.077, 8.458], [-3.765, -1.107, 8.51], [-5.029, -8.307, 8.794], [-1.212, -0.132, 10.296], [-4.981, -5.713, 10.493], [-6.217, -10.017, 10.556], [-2.421, -5.121, 10.901], [-2.48, -7.743, 10.75], [-3.567, -2.673, 10.936], [-4.927, -8.546, 12.318], [-1.068, -3.272, 12.333], [-6.13, -6.197, 12.876], [-2.366, -0.814, 12.605], [-3.598, -5.513, 13.197], [-4.847, -0.117, 12.957], [-2.326, -8.095, 14.409], [-3.594, -2.702, 14.36], [-4.82, -7.446, 14.772], [-1.049, -2.003, 14.7], [-6.087, -4.896, 15.131], [-4.842, -10.222, 14.989], [-4.816, -0.338, 16.366], [-3.537, -5.726, 16.556], [-3.526, -8.51, 16.805], [-4.809, -3.288, 16.809], [-6.029, -7.87, 17.183], [-2.282, -2.559, 17.103], [-4.807, -10.464, 18.411], [-6.036, -5.132, 18.573], [-7.298, -9.861, 18.715], [-3.487, -4.444, 18.96], [-3.406, -7.416, 19.234], [-4.845, -1.909, 19.058]]}, "structure_relaxed_in_r2scan": {"lattice_angstrom": [[-5.035, 0.0, 0.0], [-2.518, -10.682, 0.0], [-1.703, 1.103, 33.042]], "species": ["Sn", "Sn", "Co", "Co", "Sn", "Sn", "Sn", "Sn", "Sn", "Sn", "Co", "Co", "C", "C", "C", "C", "C", "C", "C", "C", "C", "C", "C", "C", "C", "C", "C", "C", "C", "C", "C", "C", "C", "C", "C", "C", "C", "C", "C", "C", "C", "C", "C", "C", "C", "C", "C", "C", "C", "C", "C", "C", "C", "C", "C", "C", "C", "C", "C", "C", "C", "C", "C", "C", "C", "C", "C", "C", "C", "C", "C", "C", "C", "C", "C", "C", "C", "C", "C", "C", "C", "C", "C", "C", "C", "C", "C", "C", "C", "C", "C", "C", "C", "C", "C", "C", "C", "C", "C", "C", "C", "C", "C", "C", "C", "C", "C", "C", "C", "C", "C", "C", "C", "C", "C", "C", "C", "C", "C", "C", "C", "C", "C", "C", "C", "C", "C", "C", "C", "C", "C", "C", "C", "C", "C", "C", "C", "C", "C", "C", "C", "C", "C", "C", "C", "C", "C", "C", "C", "C", "C", "C", "C", "C", "C", "C", "C", "C", "C", "C", "C", "C", "C", "C", "C", "C", "C", "C", "Co", "Sn", "Sn", "Sn", "Sn", "Sn", "Co", "Co", "Sn", "Sn", "Sn", "Sn", "Co", "Co", "Sn", "Sn", "Sn", "Sn", "Co", "Co", "Sn", "Sn", "Sn", "Sn", "Co", "Co", "Sn", "Sn", "Sn", "Sn", "Co", "Co", "Sn", "Sn"], "cartesian_positions_angstrom": [[-5.517, -3.65, -12.533], [-3.989, -9.233, -12.034], [-1.644, -1.272, -12.177], [-5.277, -6.943, -12.074], [-4.07, -0.409, -11.944], [-2.732, -6.231, -11.807], [-3.167, -2.963, -10.544], [-6.354, -8.602, -10.06], [-5.209, -5.075, -9.963], [-1.186, -1.052, -9.692], [-3.8, -7.9, -9.657], [-2.646, -5.224, -9.5], [-6.283, -9.841, -8.214], [-4.989, -10.602, -8.208], [-3.767, -2.774, -8.199], [-2.546, -10.588, -8.195], [-3.777, -9.692, -8.146], [-1.261, -2.755, -8.184], [-2.515, -3.619, -8.156], [-6.337, -6.274, -8.152], [-5.038, -3.551, -8.152], [-5.008, -7.085, -8.147], [-2.562, -7.113, -8.112], [-3.758, -6.246, -8.088], [-3.773, -1.763, -7.006], [-2.504, -0.893, -6.973], [-5.044, -0.887, -6.97], [-6.295, -8.91, -6.945], [-1.257, -1.792, -6.944], [-5.04, -8.013, -6.918], [-5.04, -4.47, -6.919], [-6.302, -5.355, -6.906], [-3.778, -8.871, -6.901], [-2.518, -8.036, -6.91], [-2.514, -4.471, -6.892], [-3.775, -5.32, -6.884], [-3.773, -2.66, -5.69], [-5.034, -10.684, -5.69], [-6.289, -9.799, -5.675], [-5.034, 0.001, -5.685], [-1.259, -2.668, -5.664], [-3.78, -9.794, -5.663], [-5.034, -3.547, -5.674], [-2.516, -3.553, -5.663], [-5.042, -7.119, -5.651], [-2.514, -7.121, -5.658], [-6.294, -6.235, -5.645], [-3.78, -6.233, -5.643], [-3.773, -1.773, -4.416], [-2.515, -0.884, -4.42], [-1.256, -1.772, -4.409], [-5.033, -0.886, -4.416], [-6.296, -8.903, -4.406], [-2.519, -8.011, -4.405], [-5.037, -8.016, -4.403], [-3.777, -8.904, -4.402], [-5.036, -4.441, -4.41], [-2.517, -4.446, -4.401], [-1.256, -5.334, -4.399], [-3.779, -5.333, -4.394], [0.0, 0.0, -3.147], [-1.259, -2.67, -3.147], [-2.518, -7.121, -3.147], [-3.777, -9.792, -3.147], [-2.518, 0.0, -3.147], [-3.777, -2.67, -3.147], [-5.036, -7.121, -3.147], [-6.294, -9.792, -3.147], [-5.036, -3.561, -3.147], [-6.294, -6.231, -3.147], [-2.518, -3.561, -3.147], [-3.777, -6.231, -3.147], [-6.294, -8.902, -1.888], [-5.036, -0.89, -1.888], [-1.259, -5.341, -1.888], [-2.518, -8.011, -1.888], [-3.777, -8.902, -1.888], [-2.518, -0.89, -1.888], [-3.777, -5.341, -1.888], [-5.036, -8.011, -1.888], [-3.777, -1.78, -1.888], [-5.036, -4.451, -1.888], [-1.259, -1.78, -1.888], [-2.518, -4.451, -1.888], [-5.036, -7.121, -0.629], [-6.294, -9.792, -0.629], [-5.036, -3.561, -0.629], [-6.294, -6.231, -0.629], [-2.518, -7.121, -0.629], [-3.777, -9.792, -0.629], [-2.518, -3.561, -0.629], [-3.777, -6.231, -0.629], [-2.518, 0.0, -0.629], [-3.777, -2.67, -0.629], [0.0, 0.0, -0.629], [-1.259, -2.67, -0.629], [-3.777, -5.341, 0.629], [-5.036, -8.011, 0.629], [-3.777, -1.78, 0.629], [-5.036, -4.451, 0.629], [-6.294, -5.341, 0.629], [-2.518, -8.011, 0.629], [-1.259, -1.78, 0.629], [-2.518, -4.451, 0.629], [-3.777, -8.902, 0.629], [-2.518, -0.89, 0.629], [-6.294, -8.902, 0.629], [-5.036, -0.89, 0.629], [-2.518, -3.561, 1.888], [-3.777, -6.231, 1.888], [-2.518, 0.0, 1.888], [-3.777, -2.67, 1.888], [-5.036, -3.561, 1.888], [-6.294, -6.231, 1.888], [0.0, 0.0, 1.888], [-1.259, -2.67, 1.888], [-2.518, -7.121, 1.888], [-3.777, -9.792, 1.888], [-5.036, -7.121, 1.888], [-6.294, -9.792, 1.888], [-1.259, -1.78, 3.147], [-2.518, -4.451, 3.147], [-3.777, -8.902, 3.147], [-2.518, -0.89, 3.147], [-3.777, -1.78, 3.147], [-5.036, -4.451, 3.147], [-6.294, -8.902, 3.147], [-5.036, -0.89, 3.147], [-1.259, -5.341, 3.147], [-2.518, -8.011, 3.147], [-3.777, -5.341, 3.147], [-5.036, -8.011, 3.147], [-6.29, -9.789, 4.399], [-2.523, -7.117, 4.391], [-5.033, -10.677, 4.404], [-2.52, -3.565, 4.404], [-3.777, -2.672, 4.405], [-2.517, -10.676, 4.41], [-5.034, -7.115, 4.405], [-3.78, -6.231, 4.405], [-6.296, -6.232, 4.406], [-1.26, -2.672, 4.418], [-3.78, -9.789, 4.409], [-5.037, -3.562, 4.416], [-2.523, -8.035, 5.649], [-6.29, -8.861, 5.645], [-2.529, -4.473, 5.657], [-3.768, -1.765, 5.657], [-3.784, -8.888, 5.675], [-5.027, -0.906, 5.687], [-2.517, -0.878, 5.67], [-1.27, -5.357, 5.68], [-5.034, -7.992, 5.673], [-3.772, -5.363, 5.684], [-1.257, -1.74, 5.714], [-5.037, -4.509, 5.719], [-1.248, -2.776, 6.83], [-5.056, -3.455, 6.818], [-6.316, -9.773, 6.824], [-3.782, -2.696, 6.86], [-2.52, -3.536, 6.873], [-7.534, -10.598, 6.858], [-2.519, -7.136, 6.82], [-3.762, -9.832, 6.894], [-5.06, -10.629, 6.899], [-6.333, -6.299, 6.935], [-3.74, -6.306, 6.95], [-5.038, -7.076, 6.935], [-2.507, -9.359, 8.476], [-2.466, -5.069, 8.444], [-3.581, -1.16, 8.506], [-5.031, -8.358, 8.761], [-1.181, -0.107, 10.408], [-4.991, -5.844, 10.472], [-6.18, -10.21, 10.683], [-2.427, -5.209, 10.892], [-2.428, -7.849, 10.769], [-3.555, -2.76, 10.971], [-4.905, -8.615, 12.356], [-1.038, -3.411, 12.342], [-6.095, -6.279, 12.907], [-2.302, -1.014, 12.642], [-3.568, -5.61, 13.186], [-4.768, -0.266, 13.026], [-2.269, -8.168, 14.441], [-3.531, -2.811, 14.405], [-4.768, -7.553, 14.797], [-0.984, -2.034, 14.741], [-6.026, -4.972, 15.148], [-4.764, -10.293, 14.998], [-4.731, -0.4, 16.399], [-3.469, -5.764, 16.605], [-3.438, -8.516, 16.85], [-4.731, -3.362, 16.791], [-5.936, -7.904, 17.216], [-2.188, -2.584, 17.137], [-4.698, -10.482, 18.458], [-5.946, -5.104, 18.606], [-7.202, -9.894, 18.692], [-3.397, -4.306, 18.946], [-3.244, -7.43, 19.282], [-4.712, -1.92, 19.109]]}}], "run_times": ["structure search with the learned potential PET-MAD, 2 runs (185 to 202 atoms): 713 to 804 s each on 16 vCPUs (Intel Xeon).", "r²SCAN relaxation in our DFT code, 2 runs (185 to 202 atoms): 351 to 950 s each on 16 vCPUs (Intel Xeon).", "r²SCAN single point in our DFT code (185 atoms): 673 s on 16 vCPUs (Intel Xeon).", "r²SCAN single point in our DFT code (202 atoms): 204 s on 16 vCPUs (AMD EPYC)."]}